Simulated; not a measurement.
{"formula": "Co2AlO4", "space_group": "Imma", "property": "effective masses", "method": {"name": "r²SCAN+U without spin–orbit coupling or phonons, as the bare bands' conductivity masses, averaged over each edge's carriers at 300 K", "program": "The DFT code and BoltzTraP2 26.3.1"}, "notes": ["A carrier's mass is the harmonic mean over directions.", "The distance to the next band is the least at one k-point, among the states within 0.1 eV of the edge.", "The masses are averaged over magnetic domains.", "The moments are held in their order, which a real crystal may have lost at 300 K. Another order, even of nearly the same energy, can halve or double a heavy mass.", "These masses can depend strongly on the U, and with the same U two codes differed by a quarter in one of our tests. Real carriers in such a crystal may hop as small polarons, which are left out.", "The remaining notes are on the crystal's structure and ground state.", "In our tests on oxides, the gap in r²SCAN with a U missed measured ones by 0.5 eV on average, and was about as often too wide as too narrow.", "r²SCAN+U can choose the wrong magnetic order, or give one to a crystal that really has none."], "caution": "Some of these results are doubtful; see the notes after them.", "structure": {"cell": {"a": 5.706, "b": 5.75, "c": 8.087}, "sites": [["Co", "4a", 0, 0, 0], ["Co", "4e", 0, 0.25, 0.6271], ["Al", "4c", 0.25, 0.25, 0.25], ["O", "8h", 0, 0.0308, 0.2379], ["O", "8i", 0.2238, 0.25, 0.0157]], "relaxed_in": "r²SCAN+U (U = 2.3 eV on Co)", "starting_structure": "a calculated one from the Materials Project"}, "values": {"electron_mass_mₑ": 0.97, "electron_masses_by_direction_mₑ": {"along c": 0.77, "along b": 1.1, "along a": 1.2}, "electron_density_of_states_mass_mₑ": 0.96, "effective_density_of_conduction_states_at_300_K_per_cm3": 2.3e+19, "distance_to_the_next_conduction_band_of_its_spin_eV": 0.3, "hole_mass_mₑ": 6.8, "hole_masses_by_direction_mₑ": {"along a": 4.2, "along b": 8.7, "along c": 11}, "hole_density_of_states_mass_mₑ": 8.0, "effective_density_of_valence_states_at_300_K_per_cm3": 5.7e+20, "distance_to_the_next_valence_band_of_its_spin_eV": 0.01}, "ground_state": {"method": "r²SCAN+U", "program": "dft", "energy_above_hull_meV_per_atom": 0, "magnetic_order": "antiferromagnetic"}, "notes_on_the_results": {"notes": ["HSE06 puts a band edge in another valley, so the masses may differ from these.", "The magnetic cell is twice as large as the crystal's primitive cell. That folds the bands, so the next band can be the same one, brought from another wavevector."], "on_the_method": {"known_error": "We have no test on magnets or on bands as narrow as its holes', whose masses depend strongly on the functional and the U, and whose real carriers often hop as small polarons."}}, "run_times": {"this_property": ["r²SCAN+U single point with band energies, 6 runs (28 atoms, 192 k-points, spin-polarised): from 28 s (bands at 1 k-point) to 2.1 min (bands at 280 k-points) on 16 vCPUs, summing to 7.2 min.", "BoltzTraP2, band interpolation and Boltzmann transport (28 atoms, 16 bands, 447 irreducible k-points): 9 s on 4 vCPUs (AMD EPYC).", "Together these used 1.9 vCPU-hours."]}}